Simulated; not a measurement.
{"formula": "LaNiO3", "space_group": "R-3c", "property": "optical response and colour of a metal", "method": {"name": "r²SCAN+U (U = 2.4 eV on Ni)", "program": "dft", "known_error": "In our tests on 21 metals, its reflectance near 633 nm missed the measured one by 4 percentage points in the median, but by 19 to 28 in copper, TiN and AuAl₂, and in an earlier test by 38 in VN."}, "notes": ["The spectrum is that of independent particles, without local fields or spin–orbit coupling. The free electrons' damping isn't calculated, but taken as 0.1 eV. The transitions between bands are smeared by 0.1 eV, and their lifetimes, which would smooth peaks and dips, are left out.", "A reflectance is a flat surface's at normal incidence, and the colour is that of its mirror reflection in daylight. They and ε are means over polarisations. The film is free-standing and has that mean ε, and the sunlight is AM1.5G. The sphere is far smaller than the wavelength, and a value for a range is a mean over photon energy. The dip is the lowest clear local minimum from 390 to 750 nm, and its place is only rough.", "These are the figures of the magnetic order that is given, and can change much with that order. The plasma energy and colour can be far off if the moments are false. r²SCAN+U misplaces the f levels of La, so the transitions from or to them are unreliable.", "The lowest plasmon is taken as the first energy at which ε₁ rises through zero with an ε₂ under 2, or under 5 if that zero is sharp. The strongest peak of energy loss can lie far higher. Over 8 eV ε₁ often grazes zero, so the plasmon can be many eV wide, and another zero could have counted. Its energy hasn't been tested against measurement.", "The remaining notes are on the crystal's structure and ground state.", "r²SCAN+U can choose the wrong magnetic order, or give one to a crystal that really has none."], "caution": "The crystal's structure or ground state is in some doubt; see the notes after the results.", "values": {"unscreened_plasma_energy_of_free_electrons_eV": 2.94, "least_unscreened_plasma_energy_over_polarisations_eV": 2.89, "polarisation_of_plasmon_and_onset": "none, as they are those of the mean ε", "lowest_plasmon_eV": 10.75, "interband_onset_eV": null, "reflectance_percent": {"450 nm": 15, "550 nm": 15, "633 nm": 20, "650 nm": 20}, "permittivity_at_633_nm": {"ε1": 1.5, "ε2": 3.6}, "dip_in_reflectance": {"wavelength_nm": 490, "reflectance_percent": 12}, "interband_ε2": {"0.5 eV": 4.3, "0.75 eV": 5.3, "1 eV": 8.0, "1.25 eV": 8.1, "1.5 eV": 5.4, "2 eV": 3.4, "3 eV": 2.8, "5 eV": 1.2}, "colour_CIELAB": {"L*": 46, "a*": 8, "b*": 3, "C*": 9}, "sunlight_absorbed_by_an_opaque_piece_percent": 70, "daylight_through_a_10_nm_film_percent": 74, "width_of_hyperbolic_range_eV": 0.0, "absorption_of_a_small_sphere_in_water_um2_per_um3": {"400 to 700 nm": 17, "700 to 1350 nm": 17}, "mean_interband_ε2_from_800_to_2500_nm": 6.5}, "structure": {"cell": {"a": 5.484, "c": 13.115}, "sites": [["La", "6a", 0, 0, 0.25], ["Ni", "6b", 0, 0, 0], ["O", "18e", 0.446, 0, 0.25]], "relaxed_in": "r²SCAN+U (U = 2.4 eV on Ni)", "starting_structure": "a measured one from the Crystallography Open Database"}, "ground_state": {"method": "r²SCAN+U", "program": "dft", "energy_above_hull_meV_per_atom": 0, "magnetic_order": "ferromagnetic"}, "notes_on_the_results": {"notes": ["The free electrons' plasma energy is 2.94 eV (2.9 across c and 3.0 along c). The mean ε₁ first rises through zero at 0.92 eV, but with an ε₂ of 8.0 that is too damped to count as a plasmon. The lowest zero that is sharp, or has little loss, is the plasmon at 10.75 eV.", "Up to 8 eV, the mean ε₂ of the transitions between bands has local peaks of 8.8 at 1.1 eV, 3.0 at 3.5 eV and 6.3 at 6.4 eV. It is already over 1 at 0.3 eV, the lowest energy that is looked at, so no onset is given. But it falls under 1 higher up. Counting only energies below 5 eV, it stays there longest from 4.26 eV, and that stretch ends at 4.57 eV. A clear window, in which it stays under 1 just above the plasmon, is looked for only where the plasmon lies under 5 eV.", "At 633 nm, depending on the polarisation, it reflects 21% across c and 17% along c, a contrast of 3 points by the unrounded values.", "Between 0.5 and 5 eV, a small sphere of it in water absorbs with its most prominent peak at 1.60 eV, where its cross-section for each volume is 24 μm² per μm³ and ε is −0.67 + 4.0i for the polarisation that absorbs most. The sphere's plasmon needs ε₁ near −3.5 and a small ε₂.", "From 0.88 eV to 1.26 eV, ε₁ is negative for one polarisation and positive for another, and that is the widest of several such stretches. But to count as hyperbolic it has to be larger in size than ε₂ in both, and no such range is 0.05 eV wide. Within that stretch it comes nearest at 1.13 eV, where ε is 1.2 + 9.2i across c and −1.3 + 9.8i along c.", "The remaining notes are on the crystal's structure and ground state.", "The Ni ions lie on a symmetry axis and, by a rough count from the net moment, may have their d level partly filled, and no run started from a Jahn–Teller distortion that alternates from ion to ion. So r²SCAN+U could have missed a gap that needs such a distortion, or an order of the orbitals or charges.", "The crystal comes out as a metal with its U, which suits insulators: a U favours moments, and an order of charges or orbitals that would open a gap can be missed."]}, "run_times": {"this_property": ["r²SCAN+U single point with independent-particle optics (10 atoms, 9×9×9 k-mesh, 72 empty bands, spin-polarised): 8.1 min on 16 vCPUs (AMD EPYC)."]}}